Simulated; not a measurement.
{"formula": "AgInSe2", "space_group": "I-42d", "property": "relaxed structure and ground state", "method": {"name": "SCAN", "program": "VASP 6.6.1", "in_general": "The crystal is relaxed with density functional theory in VASP, a plane-wave PAW code, using SCAN, a meta-GGA functional, with spin. DFT starts from a learned potential's guess (PET-MAD or PET-OMat) where that lies near the starting structure, and from the starting structure too where the guess goes far. A few collinear magnetic orders are tried wherever a moment survives, and the relaxation keeps the starting symmetry unless such an order lowers it. All this is at 0 K, for perfectly ordered crystals, without zero-point energy, spin–orbit coupling, a Hubbard U or long-range dispersion forces. VASP gives the energies, forces and stresses, and our own optimiser moves the atoms and the cell, with the stress corrected for the finite cutoff."}, "structure": {"cell": {"a": 6.126, "c": 11.851}, "sites": [["Ag", "4a", 0, 0, 0], ["In", "4b", 0, 0, 0.5], ["Se", "8d", 0.2553, 0.25, 0.125]], "relaxed_in": "SCAN", "starting_structure": "a measured one from the Crystallography Open Database", "before_relaxation": {"space_group": "I-42d", "cell": {"a": 6.104, "c": 11.712}, "sites": [["Ag", "4a", 0, 0, 0], ["In", "4b", 0, 0, 0.5], ["Se", "8d", 0.2585, 0.25, 0.125]]}}, "values": {"volume_Å3_per_atom": 27.8, "density_g_per_cm3": 5.68, "formation_energy_eV_per_atom": -0.477, "band_gap_eV": 0.25, "least_direct_gap_eV": 0.25, "magnetic_order": "none"}, "measured": ["Measured at an unlisted temperature: a = 6.104 Å and c = 11.712 Å (Japanese Journal of Applied Physics 19, 85, 1980; COD 1509409). The relaxed volume is 1.9% larger. In the measured cell, the relaxed fractional coordinates put every atom within 0.02 Å of its measured place."], "notes_on_the_results": {"notes": ["Relaxed AgInSe₂: space group I-42d, 8 atoms in the primitive cell, 27.80 Å³ per atom, 5.68 g/cm³", "Neighbours: Ag has 4 Se at 2.64 Å [AgSe₄ tetrahedron]. In has 4 Se at 2.61 Å [InSe₄ tetrahedron]. Se has 2 In at 2.61 Å and 2 Ag at 2.64 Å.", "Formation energy: −0.477 eV per atom, from fcc Ag (space group Fm-3m), tetragonal In (space group I4/mmm) and trigonal Se (space group P3_121).", "Magnetism: no moments survive from a start with parallel spins.", "Band gap (SCAN): 0.25 eV, direct, at Γ."]}, "run_times": {"this_calculation": ["VASP, SCAN single point, 3 runs (8 atoms): from 2.7 min (3×3×3 k-mesh, spin-polarised, light settings) to 4.5 min (128 k-points) on 4 vCPUs (AMD EPYC), summing to 11 min.", "The learned potential PET-OMat, finite-difference Hessian to precondition DFT's relaxation (8 atoms): 9 s on 4 vCPUs (AMD EPYC).", "VASP, SCAN relaxation (8 atoms, 75 k-points, 3 steps): 5.2 min on 16 vCPUs (AMD EPYC).", "VASP, SCAN single point with band energies (8 atoms, 5×5×5 k-mesh, bands at 76 k-points): 4.1 min on 16 vCPUs (AMD EPYC).", "Together these used 3.2 vCPU-hours."]}}